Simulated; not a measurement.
{"formula": "SrZn3Sn3", "space_group": "R-3m", "property": "electric field gradients and quadrupole couplings", "method": {"name": "r²SCAN", "program": "dft", "known_error": "In our tests on 74 crystals, 83 quadrupole couplings of various elements lay typically 10% from the measured ones, and within 25% four times in five, though small ones can be far off."}, "notes": ["The gradients are for atoms at rest. Vzz is the tensor's principal value of largest size. A coupling is the size of eQVzz/h, for the isotope's tabulated quadrupole moment Q (Stone, IAEA, INDC(NDS)-0833, 2021).", "Spin–orbit coupling is left out, which can move the gradients at and beside Sn. In our tests it moved some heavy elements' by next to nothing, and Bi's in Bi₂Se₃ by over half.", "The remaining notes are on the crystal's structure and ground state.", "r²SCAN puts grey tin, the reference for Sn, about 0.1 eV per atom too far below white tin, the metal (against the real difference in Mehl et al., arXiv:2010.07168). So a metal's formation energy can be about 0.1 eV too high for each Sn atom, as our fit to measured intermetallics also finds, with a wide scatter. That changes its energy above the hull only where elemental Sn is a competing phase."], "caution": "Some of these results are doubtful; see the notes after them.", "structure": {"cell": {"a": 6.694, "c": 26.17}, "sites": [["Sr", "6c", 0, 0, 0.1991], ["Zn", "18h", 0.1288, 0.8712, 0.6863], ["Sn", "18h", 0.1587, 0.8413, 0.5791]], "relaxed_in": "r²SCAN", "starting_structure": "a calculated one from the Alexandria database"}, "values": {"sites": {"Sr": {"Vzz_1e21_V_per_m2": -2.57, "asymmetry": 0.0, "isotope": "87Sr", "quadrupole_coupling_size_MHz": 19.0, "highest_NQR_line_MHz": 3.16}, "Zn": {"Vzz_1e21_V_per_m2": -2.48, "asymmetry": 0.34, "Vzz_axis": "at 39° to its shortest bond (to Zn)", "isotope": "67Zn", "quadrupole_coupling_size_MHz": 7.32, "highest_NQR_line_MHz": 2.15}, "Sn": {"Vzz_1e21_V_per_m2": 16.2, "asymmetry": 0.6}}}, "ground_state": {"method": "r²SCAN", "program": "dft", "energy_above_hull_meV_per_atom": 113, "magnetic_order": "none"}, "notes_on_the_results": {"notes": ["At Zn, a coarser mesh of k-points changes the gradient by 9%.", "At Sr and Sn, a coarser mesh of k-points may change the gradient by up to a quarter, or by 0.04 × 10²¹ V/m² where it is small.", "The remaining notes are on the crystal's structure and ground state.", "The crystal's relaxation began in space group R-3 with 14 atoms in the primitive cell, and ended within 0.03 Å of the higher symmetry of space group R-3m."]}, "run_times": {"this_property": ["r²SCAN single point with electric field gradients, 2 runs (14 atoms): 17 s (320 k-points) and 31 s (675 k-points) on 16 vCPUs (Intel Xeon)."]}}